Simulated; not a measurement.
{"material": "amorphous Sn₆₆Zn₂₇Hf₇ oxide", "nominal_atomic_percent": {"Hf": 2.56, "O": 63.37, "Sn": 24.18, "Zn": 9.89}, "how_its_cells_were_made": "The learned potential PET-MAD-S 1.6 cooled 6 melts of about 101 atoms (starting temperature 3200 to 4000 K) at 71 to 88 K/ps, with its pressure corrected to DFT's, to 45% of their starting temperature, and then to 300 K in a few ps. VASP, in r²SCAN+rVV10 without spin, then relaxed each glass's atoms and volume at 0 K. Springs kept the hot anions from pairing. So fast a quench leaves more disorder than a real glass has, and the composition may really crystallise or unmix.", "cell": "Number 5 of 6. One cell's values scatter about the glass's.", "atoms_in_the_cell": {"Hf": 3, "O": 64, "Sn": 24, "Zn": 10}, "structure": {"method": "A learned potential's quench, last relaxed in r²SCAN+rVV10 by our DFT code.", "cubic_cell_side_angstrom": 10.916, "positions_angstrom": {"Hf": [[4.96, 8.75, 9.4], [3.22, 6.12, 8.66], [7.01, 3.03, 10.32]], "O": [[6.0, 4.33, 0.54], [3.07, 8.18, 9.04], [10.32, 4.98, 10.29], [2.14, 3.51, 4.75], [8.14, 9.77, 6.58], [3.51, 5.54, 10.47], [5.49, 9.3, 4.81], [4.4, 5.57, 7.14], [1.4, 10.14, 2.3], [6.97, 9.7, 9.63], [2.37, 7.1, 2.79], [0.15, 5.25, 4.08], [4.54, 10.73, 9.74], [5.5, 6.64, 9.17], [1.51, 7.93, 0.37], [7.23, 0.54, 3.42], [0.03, 0.58, 6.03], [0.56, 8.67, 4.3], [6.81, 4.2, 6.04], [0.27, 2.17, 8.36], [9.03, 2.62, 10.54], [5.17, 10.58, 1.9], [10.04, 7.38, 1.89], [6.07, 6.65, 5.52], [0.39, 1.54, 0.64], [6.57, 1.64, 8.92], [1.17, 1.56, 3.41], [5.53, 0.4, 6.93], [1.16, 4.01, 2.16], [8.34, 5.67, 4.24], [7.45, 8.65, 1.67], [9.27, 0.51, 8.41], [9.91, 3.3, 5.46], [0.87, 9.1, 7.46], [9.84, 7.98, 9.54], [7.88, 8.52, 4.24], [3.64, 4.98, 1.98], [4.55, 2.84, 9.93], [9.9, 4.85, 7.7], [7.83, 6.84, 7.49], [6.39, 3.13, 3.7], [2.97, 0.41, 7.58], [9.57, 2.89, 2.37], [2.41, 4.28, 7.99], [8.99, 10.67, 0.55], [4.78, 1.31, 4.46], [2.6, 10.86, 4.98], [3.63, 2.06, 1.73], [1.18, 6.46, 8.58], [7.43, 4.59, 8.99], [10.18, 7.14, 6.2], [4.88, 7.89, 0.44], [7.92, 6.75, 10.78], [2.15, 6.07, 5.53], [3.1, 8.37, 6.07], [9.76, 0.0, 3.63], [6.57, 6.24, 2.44], [0.72, 10.46, 9.62], [7.84, 1.46, 6.31], [4.31, 5.11, 4.46], [4.6, 2.8, 6.94], [1.57, 3.59, 10.51], [6.66, 1.68, 0.9], [5.45, 8.78, 7.41]], "Sn": [[0.71, 10.69, 4.22], [9.0, 6.15, 9.15], [6.11, 2.28, 5.69], [10.07, 0.81, 10.2], [1.14, 7.73, 5.99], [2.36, 5.22, 3.56], [7.0, 8.26, 6.1], [3.42, 3.71, 0.47], [6.33, 5.49, 7.55], [4.47, 1.46, 8.5], [7.38, 0.03, 7.99], [0.11, 3.22, 3.78], [10.71, 3.49, 0.75], [4.09, 10.09, 6.08], [9.79, 5.32, 5.65], [0.64, 4.22, 8.77], [6.46, 9.62, 3.09], [6.31, 5.1, 4.13], [8.36, 7.18, 2.82], [0.99, 0.22, 7.72], [0.92, 8.33, 9.4], [6.05, 6.27, 0.33], [0.85, 8.25, 2.25], [5.52, 1.62, 2.56]], "Zn": [[6.06, 10.89, 0.12], [3.18, 6.91, 0.99], [2.93, 1.8, 4.4], [9.7, 2.04, 6.93], [3.25, 4.11, 6.25], [8.9, 0.95, 2.16], [4.09, 6.83, 5.52], [8.56, 0.05, 5.05], [8.49, 8.83, 10.84], [1.96, 0.94, 1.6]]}}, "density": {"method": "The volume that VASP's r²SCAN+rVV10 gave after the learned potential's quench.", "known_error": "It was 4% from the measured density (root mean square) in 45 oxide glasses and dense films.", "g_per_cm3": 6.46}, "thermal_conductivity": {"method": "Calculated by the harmonic theory of Allen and Feldman, in r²SCAN+rVV10 without spin, by our plane-wave PAW DFT code. That relaxed the cell's atoms again at its volume, to 0.003 eV/Å, and found its force constants by perturbation theory, at 500 eV and Γ. They were interpolated to 4×4×4 wavevectors, with the long-ranged forces of the Born charges. A mode's diffusivity sums its couplings to the others by the heat flux, and we gave that sum's delta function a Gaussian's standard deviation of 1 meV, which is four spacings of the lower half of the modes. The modes have Bose–Einstein statistics, and the structure is frozen at every temperature. Anharmonicity, the long free paths of sound waves, any electrons' heat and a film's interfaces are left out.", "known_error": "It usually reads low, and it failed its check on films. For about 55 bulk oxide glasses at room temperature, it gave a median 0.8 of the measured value, and 0.65 to 1.1 for eight in ten. About a quarter of those were measured as diffusivities, which we multiplied by our own heat capacities. For 19 oxide and nitride films the median was 0.8 too, but that range was 0.5 to 1.6, and it predicted the changes between one laboratory's films no better than assuming none. In–Zn and In–Ga–Zn oxides read 0.45 to 0.75, and no oxide of Hf or Zr could be checked. Other temperatures are nearly unchecked, and the cold values can be much lower still, as Si₃N₄'s was at 100 K.", "at_300_k_w_per_m_k": 0.762, "along_x_y_and_z_at_300_k_w_per_m_k": [0.722, 0.748, 0.817], "by_temperature_w_per_m_k": {"100 K": 0.421, "150 K": 0.557, "200 K": 0.65, "250 K": 0.716, "300 K": 0.762, "400 K": 0.819, "500 K": 0.85, "600 K": 0.868}}, "dielectric_response": {"method": "Perturbation theory in r²SCAN+rVV10 by our DFT code, on a shifted 2×2×2 mesh, with the ions' part from the harmonic modes at Γ. One soft mode can dominate that part in a cell.", "known_error": "These weren't themselves checked against measurements. In 356 oxide cells both constants were a median 2% above those of a method in VASP, whose static constant erred by about 25% against measured oxides. That one was 1.6 to 1.8 times too high for five of nine films with much La or Zr, and only 0.4 to 0.6 of the four highest measured constants, those of Nb₂O₅, SrTa₂O₆, LaLuO₃ and a bismuth borate.", "electronic_dielectric_constant": 4.16, "static_dielectric_constant": 15.0, "mean_born_charges_e": {"Hf": 4.74, "O": -2.1, "Sn": 4.07, "Zn": 2.23}}, "run_times": ["r²SCAN+rVV10 relaxation, perturbation theory with a field and Allen–Feldman sums in our DFT code (101 atoms): 612 s on 16 vCPUs (AMD EPYC)."]}